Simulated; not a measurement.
{"material": "amorphous SiO₂/largely crystalline HfO₂ with an oxide layer of 50% Sc and 50% Tc", "family": "dipole layers between amorphous silica and largely crystalline hafnia", "design": {"dopant": "Sc", "codopant": "Tc", "share": 50}, "added_cations_1e14_per_cm2": {"Sc": 3.63, "Tc": 3.63}, "method": "Learned potentials made this structure. NEP89 quenched the two films, and PET-MAD relaxed them, and then, with every mass set to 25 u, melted the middle of the stack at 5000 K, held it at 3200 K for 4.5 ps, cooled it to 1400 K in 9 ps and then to 100 K, and relaxed it. r²SCAN at 500 eV (PAW, Γ point, dipole correction) then relaxed it for up to 12 steps, towards 0.12 eV/Å. Atoms tagged 0 stayed where the potentials put them, and those tagged 2 moved as one body. The undoped stacks' and crystalline oxides' values were calculated beforehand in the DFT code, with the same PAW files. A threshold shift is the vacuum step of a blank, which is the same stack with a layer of HfO₂, less this stack's. In trials with Tc alone, no chain of bonds joined the silica to the hafnia in 8 of 11 cells. The shift of such a cell is that of two separate faces with the oxide between them, and not of a bonded gate stack.", "check_against_measurements": "This method missed its check: for six elements, differences between mean shifts were 0.32 V off, where 0.25 was allowed and predicting no change gives 0.44. That supports a large change's direction, and not its size. The other quantities are unchecked. Measured with Sc alone, in other stacks: −0.05 V for a whole film of its oxide, with fixed charge taken out (Adachi et al., ECS Transactions 11(4), 157, 2007). No measured shift was compared for Tc.", "limits": "There is no silicon channel, gate metal or fixed charge, and the layer was put at the interface by hand. The potentials have no explicit long-range electrostatics. PET-MAD's energies favour large dipoles more than r²SCAN's do, so it probably exaggerates differences between layers. The slab's free faces can set its gap. The melt's height is fixed by an assumed volume for each oxide, which the added thickness mostly repeats.", "note": "This is one small glass. Its step scatters from glass to glass by 0.6 to 1.2 V, depending on the layer, so only the mean of many is a prediction. A state's shares are as the DFT code divides it among the atoms, and another division would give other shares.", "zero_of_the_shifts": "The blank only adds HfO₂ to HfO₂, which should shift nothing, yet its vacuum step lies 0.26 ± 0.05 V from that of the stack with no layer, for an unknown cause. So the zero of these shifts is unsure by about that much, and those from the blank were mostly more negative than the measured ones. This layer's mean shift is negative from the blank and positive from the stack with no layer, so the calculation doesn't show which way it moves a threshold.", "threshold_shift_of_all_cells_V": {"mean": -0.241, "standard_error": 0.084, "cells": 105, "mean_from_the_stack_with_no_layer": 0.039}, "r2SCAN": {"vacuum_step_hafnia_less_silica_eV": -1.829, "slab_gap_eV": 1.772, "highest_filled_state_shares": {"O": 0.94, "Si": 0.03, "Hf": 0.02, "Sc": 0.01, "Tc": 0.0}, "lowest_empty_state_shares": {"O": 0.48, "Si": 0.0, "Hf": 0.01, "Sc": 0.01, "Tc": 0.5}, "threshold_shift_V": 0.406, "largest_force_left_eV_per_angstrom": 0.347, "dopants": {"Sc": {"effective_coordination_number": 4.71, "oxygen_bond_angstrom": 2.07, "share_of_its_oxygens_on_Si": 0.35, "share_of_its_oxygens_on_Hf": 0.45}, "Tc": {"effective_coordination_number": 3.9, "oxygen_bond_angstrom": 1.715, "share_of_its_oxygens_on_Si": 0.06, "share_of_its_oxygens_on_Hf": 0.25}}, "Si_O_Si_bridges": 45, "oxygens_on_one_Si": 6, "O_O_bonds": 0}, "structure_from_the_learned_potentials": {"cell_angstrom": [10.5, 10.5, 31.0], "elements": "O O Si O O O O O O Si Si O Si Si Si O O O Si O O O Si O O O Si Si O O Si O O O Si O Si O O Si O O O O O Si O Si O Si Si O O Si Si Si O O O O O Si O O O O Si Si O O O O Hf Hf O Hf O O Hf O Hf O O Hf Hf O Hf O Hf O O O O O O Hf O O O O O Hf O Hf O O Hf Hf O O Hf O O O O O O O O O Hf O O O O Hf O O Hf Hf Hf O O Hf O Hf Hf O O O O O Hf O Sc Tc O Sc O O O Tc O O O O O O Tc O O O O Sc O O Tc O O O O Sc", "tags": "1000010001111101010001000001111010010001110111011001110010010001001010101112121211112221212222111111221111212121222121221211221211112222222211221111111111111111111111111111", "positions_angstrom": [[5.602, 4.384, 10.481], [2.27, 1.735, 8.659], [4.449, 5.534, 6.462], [8.019, 7.15, 5.469], [8.524, 3.012, 6.693], [10.164, 5.15, 10.722], [5.318, 6.712, 5.721], [0.569, 9.319, 8.909], [6.514, 10.289, 7.959], [2.752, 0.745, 9.797], [2.293, 7.594, 12.024], [5.733, 8.804, 9.981], [0.896, 1.296, 11.966], [0.178, 9.28, 13.37], [6.81, 8.898, 8.777], [4.248, 3.381, 15.073], [5.598, 1.404, 6.096], [8.328, 9.033, 9.398], [6.651, 0.181, 6.361], [6.735, 7.722, 7.667], [9.37, 0.597, 8.113], [1.655, 8.836, 12.843], [8.494, 4.187, 7.806], [1.124, 5.967, 8.584], [9.398, 8.479, 7.16], [2.342, 7.92, 7.438], [1.857, 1.486, 7.071], [9.597, 3.634, 10.503], [3.853, 1.56, 10.646], [2.308, 6.316, 13.016], [4.909, 3.389, 13.593], [7.057, 4.287, 8.506], [3.874, 4.195, 12.645], [2.818, 5.676, 6.368], [5.484, 4.293, 8.851], [1.374, 3.92, 13.333], [4.62, 2.615, 6.594], [8.17, 0.663, 5.924], [8.886, 5.684, 7.39], [5.047, 8.763, 11.477], [9.443, 8.372, 12.984], [7.388, 5.957, 11.846], [1.88, 10.378, 6.839], [3.793, 7.725, 11.429], [0.033, 2.497, 11.256], [1.048, 5.804, 10.185], [4.791, 5.529, 8.057], [2.394, 4.783, 12.456], [4.241, 10.055, 12.067], [1.972, 9.331, 8.073], [1.638, 6.504, 7.118], [8.094, 3.528, 11.098], [10.487, 0.352, 12.932], [6.842, 4.477, 11.599], [9.27, 1.555, 6.789], [6.573, 7.714, 6.047], [1.27, 7.284, 10.797], [0.367, 1.914, 6.512], [4.869, 4.063, 5.862], [6.211, 8.483, 12.52], [4.868, 2.918, 8.196], [9.285, 6.987, 6.508], [3.149, 9.836, 9.065], [6.35, 3.954, 13.097], [9.59, 3.572, 8.834], [6.321, 9.27, 5.574], [3.862, 1.098, 12.209], [9.541, 9.507, 8.416], [1.495, 0.412, 10.761], [3.066, 2.214, 6.274], [2.187, 4.831, 10.826], [0.346, 6.641, 6.116], [4.941, 4.355, 21.366], [8.406, 9.579, 21.356], [1.098, 5.566, 19.747], [3.143, 0.717, 23.994], [6.645, 0.492, 21.848], [8.393, 9.809, 23.515], [4.988, 9.674, 21.364], [6.642, 7.404, 25.528], [1.343, 4.359, 21.41], [8.392, 5.778, 19.977], [2.16, 7.313, 16.33], [10.077, 1.768, 20.189], [10.143, 5.965, 24.005], [3.139, 4.591, 25.479], [8.396, 3.3, 25.101], [5.092, 3.02, 19.711], [4.894, 8.552, 25.099], [10.377, 1.71, 18.032], [1.394, 7.081, 23.713], [4.892, 1.835, 23.708], [4.893, 7.083, 23.71], [3.141, 9.841, 25.462], [6.848, 3.653, 17.689], [1.528, 4.21, 18.082], [8.056, 5.317, 15.882], [8.358, 0.498, 19.898], [8.414, 8.222, 19.831], [10.136, 0.474, 21.819], [10.141, 7.403, 25.528], [3.143, 5.964, 24.005], [4.68, 8.357, 16.406], [1.32, 9.673, 21.373], [8.792, 2.711, 15.883], [6.686, 8.478, 21.631], [6.642, 5.967, 24.002], [6.683, 7.033, 20.183], [10.147, 2.15, 25.522], [2.348, 1.51, 12.834], [8.393, 8.555, 25.1], [4.927, 0.552, 19.878], [8.398, 4.559, 23.522], [1.397, 1.835, 23.703], [1.388, 9.806, 23.515], [1.438, 0.565, 19.939], [6.645, 9.847, 25.471], [10.178, 5.753, 21.854], [4.898, 9.808, 23.516], [10.148, 4.593, 25.479], [8.408, 4.371, 21.406], [3.143, 2.147, 25.528], [3.174, 3.115, 21.436], [0.991, 1.348, 15.497], [4.889, 4.557, 23.522], [4.892, 3.3, 25.103], [3.165, 0.077, 21.825], [6.644, 4.594, 25.473], [10.121, 7.056, 20.141], [3.166, 1.801, 19.899], [6.709, 1.793, 20.262], [1.661, 8.076, 20.21], [8.392, 7.084, 23.711], [10.145, 0.716, 23.995], [6.643, 2.153, 25.524], [1.393, 8.55, 25.1], [6.643, 0.718, 23.996], [3.146, 7.401, 25.531], [10.142, 9.845, 25.47], [8.394, 1.834, 23.708], [6.603, 5.741, 21.86], [3.149, 5.688, 21.702], [1.396, 3.299, 25.101], [1.393, 4.555, 23.52], [2.197, 3.002, 14.831], [0.544, 7.712, 16.26], [3.124, 2.789, 18.121], [7.703, 7.442, 13.034], [10.336, 6.562, 15.282], [4.641, 8.072, 20.215], [4.938, 1.814, 13.132], [0.072, 0.55, 16.736], [0.338, 9.162, 15.065], [5.193, 5.546, 19.703], [10.355, 7.413, 17.851], [9.763, 4.398, 17.884], [1.244, 3.034, 19.801], [8.384, 2.961, 19.899], [5.932, 7.248, 16.452], [1.414, 4.078, 16.191], [0.97, 9.762, 17.437], [3.119, 5.433, 18.231], [6.98, 7.559, 15.116], [3.15, 6.705, 19.866], [9.028, 0.016, 16.355], [10.138, 3.198, 21.69], [8.382, 4.003, 16.876], [5.254, 5.668, 16.416], [6.686, 7.383, 18.015], [10.122, 8.464, 21.622], [6.642, 3.196, 21.716], [4.718, 4.2, 18.006]]}, "structure_after_r2SCAN": {"cell_angstrom": [10.5, 10.5, 31.0], "elements": "O O Si O O O O O O Si Si O Si Si Si O O O Si O O O Si O O O Si Si O O Si O O O Si O Si O O Si O O O O O Si O Si O Si Si O O Si Si Si O O O O O Si O O O O Si Si O O O O Hf Hf O Hf O O Hf O Hf O O Hf Hf O Hf O Hf O O O O O O Hf O O O O O Hf O Hf O O Hf Hf O O Hf O O O O O O O O O Hf O O O O Hf O O Hf Hf Hf O O Hf O Hf Hf O O O O O Hf O Sc Tc O Sc O O O Tc O O O O O O Tc O O O O Sc O O Tc O O O O Sc", "tags": "1000010001111101010001000001111010010001110111011001110010010001001010101112121211112221212222111111221111212121222121221211221211112222222211221111111111111111111111111111", "positions_angstrom": [[5.591, 4.375, 10.487], [2.27, 1.735, 8.659], [4.449, 5.534, 6.462], [8.019, 7.15, 5.469], [8.524, 3.012, 6.693], [10.24, 5.143, 10.726], [5.318, 6.712, 5.721], [0.569, 9.319, 8.909], [6.514, 10.289, 7.959], [2.802, 0.754, 9.78], [2.297, 7.658, 12.004], [5.751, 8.824, 9.994], [0.953, 1.357, 11.907], [0.192, 9.379, 13.255], [6.81, 8.898, 8.777], [4.724, 3.508, 15.276], [5.598, 1.404, 6.096], [8.33, 9.029, 9.399], [6.651, 0.181, 6.361], [6.735, 7.722, 7.667], [9.37, 0.597, 8.113], [1.691, 8.91, 12.826], [8.494, 4.187, 7.806], [1.124, 5.967, 8.584], [9.398, 8.479, 7.16], [2.342, 7.92, 7.438], [1.857, 1.486, 7.071], [9.631, 3.652, 10.482], [3.929, 1.555, 10.623], [2.333, 6.38, 12.998], [5.066, 3.489, 13.696], [7.057, 4.287, 8.506], [3.733, 4.186, 13.049], [2.818, 5.676, 6.368], [5.484, 4.293, 8.851], [1.267, 3.932, 13.172], [4.62, 2.615, 6.594], [8.17, 0.663, 5.924], [8.886, 5.684, 7.39], [5.086, 8.787, 11.489], [9.518, 8.442, 12.778], [7.477, 6.005, 11.654], [1.88, 10.378, 6.839], [3.783, 7.828, 11.416], [0.089, 2.51, 11.162], [1.102, 5.823, 10.178], [4.791, 5.529, 8.057], [2.359, 4.851, 12.464], [4.41, 10.131, 12.139], [1.972, 9.331, 8.073], [1.638, 6.504, 7.118], [8.133, 3.533, 11.098], [10.506, 0.45, 12.855], [6.896, 4.533, 11.513], [9.27, 1.555, 6.789], [6.573, 7.714, 6.047], [1.281, 7.309, 10.788], [0.367, 1.914, 6.512], [4.869, 4.063, 5.862], [6.209, 8.365, 12.523], [4.868, 2.918, 8.196], [9.285, 6.987, 6.508], [3.149, 9.836, 9.065], [6.382, 4.114, 13.035], [9.59, 3.572, 8.834], [6.321, 9.27, 5.574], [3.951, 1.154, 12.201], [9.541, 9.507, 8.416], [1.565, 0.416, 10.759], [3.066, 2.214, 6.274], [2.302, 4.902, 10.828], [0.346, 6.641, 6.116], [5.217, 4.584, 20.911], [8.688, 9.808, 20.959], [1.423, 5.784, 19.363], [3.435, 0.915, 23.598], [6.929, 0.721, 21.44], [8.685, 10.007, 23.119], [5.269, 9.909, 20.976], [6.934, 7.602, 25.132], [1.645, 4.569, 21.018], [8.673, 6.001, 19.616], [2.448, 7.948, 16.381], [10.346, 2.002, 19.826], [10.435, 6.163, 23.609], [3.431, 4.789, 25.083], [8.688, 3.498, 24.706], [5.39, 3.268, 19.184], [5.186, 8.75, 24.703], [10.487, 1.994, 17.651], [1.686, 7.279, 23.317], [5.184, 2.034, 23.312], [5.185, 7.281, 23.314], [3.433, 10.039, 25.066], [7.178, 4.05, 17.119], [1.809, 4.419, 17.719], [8.459, 5.726, 15.315], [8.641, 0.727, 19.502], [8.719, 8.443, 19.469], [10.427, 0.694, 21.428], [10.433, 7.601, 25.132], [3.435, 6.162, 23.609], [4.982, 8.857, 16.038], [1.612, 9.894, 20.968], [9.13, 3.1, 15.332], [6.966, 8.708, 21.25], [6.934, 6.165, 23.606], [6.96, 7.252, 19.836], [10.439, 2.348, 25.126], [2.416, 1.568, 12.77], [8.685, 8.753, 24.704], [5.202, 0.782, 19.479], [8.69, 4.757, 23.126], [1.689, 2.033, 23.307], [1.68, 10.004, 23.119], [1.715, 0.785, 19.525], [6.937, 10.045, 25.075], [10.48, 5.956, 21.472], [5.19, 10.006, 23.12], [10.44, 4.791, 25.083], [8.673, 4.578, 21.012], [3.435, 2.345, 25.132], [3.479, 3.332, 20.981], [1.175, 1.416, 15.285], [5.181, 4.755, 23.127], [5.184, 3.498, 24.707], [3.446, 0.313, 21.435], [6.936, 4.792, 25.077], [10.415, 7.272, 19.823], [3.457, 2.004, 19.46], [6.975, 2.027, 19.835], [1.946, 8.282, 19.839], [8.684, 7.282, 23.315], [10.437, 0.914, 23.599], [6.935, 2.351, 25.128], [1.685, 8.748, 24.704], [6.935, 0.916, 23.6], [3.438, 7.599, 25.135], [10.434, 10.043, 25.074], [8.686, 2.033, 23.312], [6.899, 5.94, 21.484], [3.429, 5.893, 21.31], [1.688, 3.497, 24.705], [1.685, 4.753, 23.124], [2.342, 3.064, 14.568], [0.802, 7.988, 16.135], [3.324, 2.93, 17.676], [7.83, 7.454, 12.892], [10.982, 6.763, 15.054], [4.878, 8.322, 19.868], [4.947, 1.939, 13.181], [0.044, 0.759, 16.426], [0.258, 9.367, 14.941], [5.455, 5.846, 19.356], [10.534, 7.442, 17.599], [10.017, 4.684, 17.43], [1.504, 3.251, 19.412], [8.656, 3.199, 19.498], [6.173, 7.685, 16.138], [1.655, 4.26, 15.829], [0.667, 9.885, 17.286], [3.441, 5.562, 17.789], [7.385, 8.029, 14.957], [3.465, 6.899, 19.44], [8.968, 0.512, 15.908], [10.416, 3.417, 21.309], [8.705, 4.388, 16.319], [5.483, 6.123, 15.935], [6.867, 7.735, 17.728], [10.413, 8.701, 21.267], [6.891, 3.406, 21.289], [4.95, 4.276, 17.278]]}, "run_times": ["melt and quench of 2 cells with the learned potential PET-MAD, 64 runs (172 atoms): 2,296 to 7,483 s each on 4 vCPUs (AMD EPYC, Intel Xeon).", "r²SCAN relaxation, 128 runs (172 atoms): 174 to 1,281 s each on 16 vCPUs (AMD EPYC, Intel Xeon).", "HSE06 single point, 4 runs (172 atoms): 741 to 2,002 s each on 16 vCPUs (AMD EPYC, Intel Xeon)."]}